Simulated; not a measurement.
{"formula": "MnPtAu6", "space_group": "C2/m", "property": "magnetic ground state among collinear orders", "method": {"name": "r²SCAN", "program": "dft", "known_error": "On metals of V to Ni other than oxides and halides in our tests, it told rightly whether a magnet has a net moment or is an antiferromagnet in 82 of 96, made strong magnets' net moments 14% too large on average, and gave moments to 13 of 22 that have no magnetic order. Its competing phases and elements may have used any of our builds. Put on one zero, their energies agreed within 0.13 meV per atom in nine of ten, but about one magnetic run in fifty ended in another state."}, "notes": ["The moments are spins alone, and a site's is that within a sphere whose radius is about 0.4 of its atom's shortest bond.", "A label such as Au2 counts that element's sites, in the structure's order.", "The values with spin–orbit coupling rest on a further run, with no atom moved and the spins started along c. All the others leave it out.", "Moments that are too large can reverse the polarisation's sign, as they do in iron.", "In our tests r²SCAN made most magnetic metals' net moments too large, a few by over half. A weak moment can be several times too large, and even a large one may not be real."], "caution": "Some of these results are doubtful; see the notes after them.", "values": {"magnetic_order": "ferromagnetic", "kind_of_order_is_decided_in_this_method": true, "net_moment_μB_per_formula_unit": 4.44, "magnetisation_T": 0.38, "site_moments_μB": {"Mn": 4.33, "Pt": -0.03, "Au2": 0.04}, "spin_polarisation_at_fermi_level_percent": -16, "with_spin_orbit": {"sizes_of_spin_moments_μB": {"Mn": 4.32}, "net_spin_moment_μB_per_formula_unit": 4.46}, "without_it_on_the_same_k_points": {"sizes_of_spin_moments_μB": {"Mn": 4.33}, "net_spin_moment_μB_per_formula_unit": 4.47}, "list_of_orders": [{"order": "parallel spins", "energy_meV_per_magnetic_atom": 0}, {"order": "spins opposed in none of the Mn–Mn pairs at 4.08 Å, none at 4.98 Å and all at 7.62 Å", "energy_meV_per_magnetic_atom": 10.8}, {"order": "spins opposed in none of the Mn–Mn pairs at 4.08 Å, half at 4.98 Å and none at 7.62 Å", "energy_meV_per_magnetic_atom": 16.3}, {"order": "spins opposed in none of the Mn–Mn pairs at 4.08 Å, all at 4.98 Å and all at 7.62 Å", "energy_meV_per_magnetic_atom": 28}, {"order": "spins opposed in all of the Mn–Mn pairs at 4.08 Å, half at 4.98 Å and half at 7.62 Å", "energy_meV_per_magnetic_atom": 45}]}, "structure": {"cell": {"a": 9.087, "b": 4.081, "c": 8.197, "beta": 117.06}, "sites": [["Mn", "2a", 0, 0, 0], ["Pt", "2c", 0, 0, 0.5], ["Au", "4i", 0.2479, 0, 0.3732], ["Au", "4i", 0.2511, 0, 0.8751], ["Au", "4i", 0.4991, 0, 0.2466]], "relaxed_in": "r²SCAN", "starting_structure": "a calculated one from the Alexandria database"}, "ground_state": {"method": "r²SCAN", "program": "dft", "energy_above_hull_meV_per_atom": 86}, "notes_on_the_results": {"notes": ["By their coarse meshes of k-points, the list's energies can be several meV off.", "The polarisation is averaged over about 0.1 eV, and is negative since it favours the minority spin.", "This is the lowest state found from six collinear starts. The list's distances and energies, per Mn, are from rougher runs with fewer k-points, on the structure relaxed from parallel spins. With the full k-points, and relaxed only where that promised a gain, the best other state lies 12.8 meV per Mn higher. The list leaves out further states, from +37 up."]}}